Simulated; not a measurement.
{"formula": "Y2Cu(SO4)2(TeO3)2", "space_group": "P-1", "property": "dielectric response", "method": {"name": "r²SCAN finite displacements for the vibrations and the Born charges, by forces and Berry phases, and HSE06 perturbation theory for the electronic permittivity, at 0 K, in its magnetic order", "program": "dft", "known_error": "In our tests of this method on magnetic insulators in which HSE06 gave a value, most of them with a U, the electronic permittivity was typically 5% from the measured one (12 crystals, whose mean errors reached 10%), and the static one typically 7% (15, many measured at room temperature, whose mean errors reached 21%)."}, "notes": ["Perturbation theory here doesn't take r²SCAN with spin, so the electronic permittivity is HSE06's, on the same structure.", "The indices and the reflectance, at normal incidence, hold well below the gap and above the vibrations, and the polarisability is by Clausius and Mossotti's relation. A single permittivity is a mean over directions, and the single index and the reflectance follow from the mean electronic permittivity. The principal indices are listed lowest first, and the birefringence is their spread.", "Tensors have x along a and y in the plane of a and b, and a Born tensor is that of the atom at its site's listed position, with a row for each direction of the field. An element's sites are numbered in the structure's order.", "The listed frequencies are harmonic, at Γ and transverse, with each degenerate set given once. Stability away from Γ wasn't calculated.", "The values leave out spin–orbit coupling.", "The remaining notes are on the crystal's structure and ground state.", "r²SCAN can choose the wrong magnetic order, or give one to a crystal that really has none."], "caution": "The crystal's structure or ground state is in some doubt; see the notes after the results.", "values": {"static_permittivity": 9.28, "electronic_permittivity": 3.29, "ionic_permittivity": 5.98, "refractive_index": 1.82, "principal_refractive_indices": [1.746, 1.837, 1.861], "birefringence": 0.115, "reflectance_below_the_gap": 0.084, "electronic_polarisability_Å3_per_formula_unit": 29.0, "static_permittivity_tensor": [[10.1, 0.35, 0.13], [0.35, 8.91, -0.92], [0.13, -0.92, 8.8]], "electronic_permittivity_tensor": [[3.46, 0.01, 0.02], [0.01, 3.17, -0.16], [0.02, -0.16, 3.25]], "born_charges_e": [{"site": "Y", "mean": 4.13, "tensor": [[4.24, -0.15, 0.14], [0.15, 3.82, 0.2], [-0.01, 0, 4.33]]}, {"site": "Cu", "mean": 1.98, "tensor": [[2.39, 0.01, -0.21], [-0.18, 1.71, -0.44], [-0.06, 0.02, 1.85]]}, {"site": "Te", "mean": 3.76, "tensor": [[4.45, 0.04, -0.07], [0.15, 3.52, -0.71], [0.09, -0.94, 3.31]]}, {"site": "S", "mean": 3.8, "tensor": [[3.57, -0.04, 0.45], [-0.24, 3.97, 0.62], [-0.12, 0.46, 3.87]]}, {"site": "O1", "mean": -1.71, "tensor": [[-1.62, -0.2, -0.5], [-0.29, -2.24, -0.11], [-0.43, -0.03, -1.27]]}, {"site": "O2", "mean": -1.67, "tensor": [[-1.29, -0.01, -0.21], [0.08, -1.57, -0.93], [-0.03, -0.85, -2.16]]}, {"site": "O3", "mean": -1.75, "tensor": [[-1.43, 0.23, -0.7], [0.29, -2.1, 0.44], [-0.6, 0.39, -1.72]]}, {"site": "O4", "mean": -1.86, "tensor": [[-2.14, 0.74, 0.26], [0.45, -1.74, 0.24], [-0.15, 0.73, -1.69]]}, {"site": "O5", "mean": -2.01, "tensor": [[-1.69, 0.08, 0.9], [-0.41, -1.95, 0.89], [1.0, 0.5, -2.4]]}, {"site": "O6", "mean": -1.97, "tensor": [[-2.79, -1.08, -0.75], [-0.58, -1.33, -0.09], [-0.33, -0.04, -1.8]]}, {"site": "O7", "mean": -1.71, "tensor": [[-2.49, 0.38, 0.59], [0.49, -1.23, -0.32], [0.6, -0.24, -1.4]]}], "infrared_active_frequencies_cm-1": [96, 103, 131, 148, 165, 172, 181, 189, 195, 210, 224, 238, 258, 287, 315, 396, 398, 438, 491, 495, 577, 598, 610, 658, 685, 747, 990, 1050, 1121, 1188], "permittivity_that_each_adds": [0.15, 0.33, 0.21, 0.24, 0.45, 0.57, 0.24, 0.19, 0.29, 0.26, 0.34, 0.56, 0.33, 0.22, 0.28, 0.07, 0.01, 0.16, 0.04, 0.12, 0.02, 0.09, 0.23, 0.11, 0.13, 0.05, 0.02, 0.07, 0.09, 0.1], "other_optical_frequencies_cm-1": [79, 102, 110, 124, 135, 142, 160, 184, 189, 191, 204, 224, 236, 274, 325, 371, 428, 431, 458, 494, 592, 597, 622, 659, 698, 763, 1006, 1079, 1114, 1179], "highest_polar_longitudinal_frequency_cm-1": 1252}, "structure": {"cell": {"a": 5.162, "b": 7.847, "c": 8.132, "alpha": 62.34, "beta": 74.11, "gamma": 85.26}, "sites": [["Y", "2i", 0.0673, 0.2505, 0.5206], ["Cu", "1a", 0, 0, 0], ["Te", "2i", 0.4925, 0.7279, 0.1528], ["S", "2i", 0.2568, 0.7461, 0.7507], ["O", "2i", 0.1477, 0.5842, 0.7391], ["O", "2i", 0.1415, 0.7436, 0.937], ["O", "2i", 0.1773, 0.9212, 0.5935], ["O", "2i", 0.2528, 0.928, 0.1562], ["O", "2i", 0.2542, 0.56, 0.3885], ["O", "2i", 0.2705, 0.1864, 0.7568], ["O", "2i", 0.4473, 0.2606, 0.2861]], "relaxed_in": "r²SCAN", "starting_structure": "a measured one from the Crystallography Open Database"}, "ground_state": {"method": "r²SCAN", "program": "dft", "energy_above_hull_meV_per_atom": 0, "magnetic_order": "antiferromagnetic"}, "notes_on_the_results": {"notes": ["Of the 5.98 that the ions add to the mean permittivity, 0.57 comes from the vibration at 172 cm⁻¹ (kinetic energy 32% O, 25% Cu, 20% Te and 16% Y) and 0.56 from that at 238 cm⁻¹ (48% O and 41% Y). The lowest vibration that adds 0.1 or more is at 96 cm⁻¹ (50% O, 17% S, 15% Te and 13% Cu), and adds 0.15. The polar vibrations' mean frequency, weighted by what each adds and taken over inverse squares, is 191 cm⁻¹.", "The lowest optical vibration's kinetic energy is 65% O, 15% Te and 14% Y, and the highest one's 55% O and 44% S.", "The structure's symmetry forbids piezoelectricity.", "For comparison, the crystal was relaxed again and calculated wholly in PBEsol, with a U of 7 eV on Cu. Its volume there is 2.0% smaller. That gives a mean electronic permittivity of 3.85 and a static one of 11.0, with the lowest vibration at 85 cm⁻¹. That relaxation, and any run in PBEsol with phonons or Berry phases, count in this record's times, but not in its values.", "The remaining notes are on the crystal's structure and ground state.", "Without a U, the gap in r²SCAN of a compound with moments on an open d shell can be several times too narrow."]}, "run_times": {"this_property": ["r²SCAN finite-difference Γ-point phonons with their ground state (42 atoms, 32 k-points, spin-polarised): 3.0 h on 16 vCPUs (AMD EPYC).", "r²SCAN single point with Berry-phase polarisation, 64 runs (42 atoms, 48 k-points, spin-polarised): 3.7 to 8.5 min each on 16 vCPUs, summing to 6.0 h.", "HSE06 single point (42 atoms, 12 k-points, spin-polarised): 61 s on 16 vCPUs (AMD EPYC).", "HSE06 DFPT permittivity and Born charges with their ground state (42 atoms, 12 k-points, spin-polarised): 36 min on 32 vCPUs (AMD EPYC).", "PBEsol+U single point, 3 runs (42 atoms, spin-polarised): from 14 s (18 k-points) to 51 s (80 k-points) on 16 vCPUs (AMD EPYC), summing to 79 s.", "PBEsol+U search for the lowest filling of the orbitals (42 atoms, 8 k-points, spin-polarised, light settings): 59 s on 4 vCPUs (AMD EPYC).", "PBEsol+U relaxation (42 atoms, 18 k-points, spin-polarised, 10 steps): 49 s on 16 vCPUs (AMD EPYC).", "PBEsol+U single point with band energies, 2 runs (42 atoms, 80 k-points, spin-polarised): 59 s (bands at 45 k-points) and 84 s (bands at 87 k-points) on 16 vCPUs (AMD EPYC).", "PBEsol+U DFPT Γ-point phonons, permittivity and Born charges with their ground state (42 atoms, 32 k-points, 32-point k-mesh for the field's response in a reduced basis, spin-polarised): 2.2 h on 32 vCPUs (AMD EPYC).", "Together these used 236 vCPU-hours."]}}